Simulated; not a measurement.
{"formula": "BaZn2Ga2", "space_group": "P4/nmm", "property": "electric field gradients and quadrupole couplings", "method": {"name": "r²SCAN", "program": "dft", "known_error": "In our tests on 74 crystals, 83 quadrupole couplings of various elements lay typically 10% from the measured ones, and within 25% four times in five, though small ones can be far off."}, "notes": ["The gradients are for atoms at rest. Vzz is the tensor's principal value of largest size. A coupling is the size of eQVzz/h, for the isotope's tabulated quadrupole moment Q (Stone, IAEA, INDC(NDS)-0833, 2021). A site's number counts its element's sites in the structure's order."], "caution": "Some of these results are doubtful; see the notes after them.", "values": {"sites": {"Ba": {"Vzz_1e21_V_per_m2": 3.41, "asymmetry": 0.0, "isotope": "137Ba", "quadrupole_coupling_size_MHz": 19.4, "highest_NQR_line_MHz": 9.72}, "Zn1": {"Vzz_1e21_V_per_m2": -1.71, "asymmetry": 0.0, "isotope": "67Zn", "quadrupole_coupling_size_MHz": 5.04, "highest_NQR_line_MHz": 1.51}, "Zn2": {"Vzz_1e21_V_per_m2": 0.27, "asymmetry": 0.0, "isotope": "67Zn", "quadrupole_coupling_size_MHz": 0.791, "highest_NQR_line_MHz": 0.237}, "Ga1": {"Vzz_1e21_V_per_m2": -5.67, "asymmetry": 0.0, "Vzz_axis": "along c", "isotope": "69Ga", "quadrupole_coupling_size_MHz": 23.4, "highest_NQR_line_MHz": 11.7}, "Ga2": {"Vzz_1e21_V_per_m2": 1.81, "asymmetry": 0.0, "Vzz_axis": "along c (towards a neighbouring Zn)", "isotope": "69Ga", "quadrupole_coupling_size_MHz": 7.49, "highest_NQR_line_MHz": 3.75}}}, "structure": {"origin_choice": 2, "cell": {"a": 4.465, "c": 11.005}, "sites": [["Ba", "2c", 0.25, 0.25, 0.2485], ["Zn", "2a", 0.75, 0.25, 0], ["Zn", "2c", 0.25, 0.25, 0.6291], ["Ga", "2b", 0.75, 0.25, 0.5], ["Ga", "2c", 0.25, 0.25, 0.8747]], "relaxed_in": "r²SCAN", "starting_structure": "a calculated one from the Alexandria database"}, "ground_state": {"method": "r²SCAN", "program": "dft", "energy_above_hull_meV_per_atom": 37, "magnetic_order": "none"}, "notes_on_the_results": {"notes": ["By Löwdin's projections, Ga1's p orbital along the axis of Vzz holds 0.96 electrons, and the two across it 0.75 each on average; Ga2's p orbital along the axis of Vzz holds 0.94 electrons, and the two across it 0.95 each on average. These counts move charge from anions to cations, so they compare only between sites with like neighbours, and to about 0.03 electron. In our tests such counts followed large changes of a gradient, but not always those of about 10%.", "At Ba, Zn1 and Zn2, a coarser mesh of k-points may change the gradient by up to a quarter, or by 0.04 × 10²¹ V/m² where it is small.", "The remaining notes are on the crystal's structure and ground state.", "Another structure of this formula, one from OQMD in space group I4/mmm, lies 15 meV per atom below the crystal."]}, "run_times": {"this_property": ["r²SCAN single point with electric field gradients (10 atoms, 1,800 k-points): 20 s on 16 vCPUs (AMD EPYC).", "r²SCAN single point with electric field gradients (10 atoms, 784 k-points): 36 s on 4 vCPUs (AMD EPYC).", "r²SCAN single point (10 atoms, 384 k-points): 26 s on 4 vCPUs (AMD EPYC).", "Together these used 9.5 vCPU-minutes."]}}